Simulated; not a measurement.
{"formula": "LiYbP4O12", "space_group": "C2/c", "property": "effective masses", "method": {"name": "r²SCAN without spin–orbit coupling or phonons, as the bare bands' conductivity masses, averaged over each edge's carriers at 300 K", "program": "The DFT code and BoltzTraP2 26.3.1"}, "notes": ["A carrier's mass is the harmonic mean over directions.", "The distance to the next band is the least at one k-point, among the states within 0.1 eV of the edge.", "A density-of-states mass is that of one band with both spins which would hold as many carriers.", "Spin–orbit coupling on its heavy atoms can change the masses markedly.", "The moments are held in their order, which a real crystal may have lost at 300 K. Another order, even of nearly the same energy, can halve or double a heavy mass.", "Values are capped at 50 mₑ. A heavier mass is only rough, and the interpolation's noise can make it far too light.", "Coordinates of k are in the reciprocal axes of the conventional cell.", "The remaining notes are on the crystal's structure and ground state.", "r²SCAN binds trivalent Yb too weakly, by about 0.6 eV for each Yb atom beyond its usual error, and divalent YbCl₂ by 0.4, in our tests against measurement. It also puts Yb's filled 4f levels too high, which narrows the gap of a compound of divalent Yb or closes it.", "Beside the open 4f shell of trivalent Ce, Eu or Yb, the gap in r²SCAN usually opens at the 4f levels, and was 4 to 8 times too narrow in our tests on five oxides.", "With spin–orbit coupling a gap in r²SCAN is usually too narrow, so it needn't be nearer the real one than the gap without.", "r²SCAN can choose the wrong magnetic order, or give one to a crystal that really has none."], "caution": "Some of these results are doubtful; see the notes after them.", "structure": {"cell": {"a": 16.169, "b": 7.014, "c": 9.499, "beta": 125.98}, "sites": [["Li", "4e", 0, 0.2067, 0.25], ["Yb", "4e", 0, 0.702, 0.25], ["P", "8f", 0.1365, 0.0528, 0.1573], ["P", "8f", 0.1454, 0.3496, 0.5969], ["O", "8f", 0.0642, 0.0039, 0.2018], ["O", "8f", 0.0693, 0.4178, 0.4156], ["O", "8f", 0.1122, 0.2172, 0.0398], ["O", "8f", 0.1269, 0.3807, 0.7311], ["O", "8f", 0.1557, 0.1254, 0.5765], ["O", "8f", 0.2451, 0.0783, 0.3406]], "relaxed_in": "r²SCAN", "starting_structure": "a measured one from the Crystallography Open Database"}, "values": {"electron_mass_mₑ": "over 50", "electron_masses_by_direction_mₑ": {"along b": "over 50", "at 12° from c": "over 50", "at 12° from the normal to the bc plane": "over 50"}, "electron_density_of_states_mass_mₑ": 28, "effective_density_of_conduction_states_at_300_K_per_cm3": 3.7e+21, "conduction_bottom_at": "zone-boundary point k = (0.5, 0.5, −0.5)", "distance_to_the_next_conduction_band_of_its_spin_eV": 0.0, "distance_to_the_conduction_bottom_of_the_other_spin_eV": "over 5", "hole_mass_mₑ": "over 50", "hole_masses_by_direction_mₑ": {"at 4° from c": 32, "along b": "over 50", "at 4° from the normal to the bc plane": "over 50"}, "hole_density_of_states_mass_mₑ": 14, "effective_density_of_valence_states_at_300_K_per_cm3": 1.3e+21, "valence_top_at": "near k = (0, 0.37, 0)", "distance_to_the_next_valence_band_of_its_spin_eV": 0.0, "distance_to_the_valence_top_of_the_other_spin_eV": 0.2}, "ground_state": {"method": "r²SCAN", "program": "dft", "energy_above_hull_meV_per_atom": 0, "magnetic_order": "ferromagnetic", "kind_of_order_is_decided_in_this_method": false}, "notes_on_the_results": {"notes": ["The conduction band comes within 0.02 eV of its bottom at a point near k = (0, 0.37, 0) too.", "Electrons, whose edge lies at the zone-boundary point k = (0.5, 0.5, −0.5): 610 mₑ along b, 1600 at 12° from c and 2200 at 12° from the normal to the bc plane, with a harmonic mean of 1100. Their band comes within 0.02 eV of that edge at a point near k = (0, 0.37, 0), where the gap counts as direct. Their density-of-states mass, that of one band with both spins which would hold as many carriers as all their valleys do, is 27.9 mₑ. Two bands of one spin meet at the edge. The other spin's edge lies about 5.58 eV higher.", "Holes, whose edge lies at a point near k = (0, 0.37, 0): 32.2 mₑ at 4° from c, 66 along b and 94 at 4° from the normal to the bc plane, with a harmonic mean of 53. Their density-of-states mass, that of one band with both spins which would hold as many carriers as all their valleys do, is 14.0 mₑ. At the edge's own wavevector, the next band of its spin lies 0.05 eV lower. Among the states within 0.1 eV of the edge, that vertical distance falls to zero. The other spin's edge lies about 0.20 eV lower.", "The gap of these bands, 1.08 eV, is well under HSE06's, 4.95, so their edges may be other states than the real ones, or have other shapes.", "The remaining notes are on the crystal's structure and ground state.", "One compound that might be among its lowest competing phases, YbP₃O₉ (space group R-3, with 104 atoms in its primitive cell), went uncalculated, so the energy above the hull may be too low.", "The magnetic order is undecided, since the lowest states are too close to rank with confidence."], "on_the_method": {"known_error": "We have no test on magnets or on bands as narrow as its electrons' and holes', whose masses depend strongly on the functional, and whose real carriers often hop as small polarons."}}, "run_times": {"this_property": ["r²SCAN single point with band energies, 5 runs (36 atoms, 96 k-points, spin-polarised): from 94 s (bands at 2 k-points) to 5.4 min (bands at 320 k-points) on 16 vCPUs (AMD EPYC), summing to 16 min.", "BoltzTraP2, band interpolation and Boltzmann transport (36 atoms, 18 bands, 84 irreducible k-points): 8 s on 4 vCPUs (Intel Xeon).", "Together these used 4.2 vCPU-hours."]}}